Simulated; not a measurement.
{"formula": "C6H6AgN3O4", "space_group": "P2_1/c", "property": "band gap", "method": {"name": "HSE06, without phonons or spin–orbit coupling, but for the values that name the coupling", "program": "dft", "known_error": "In our tests on crystals other than halides to which it gave 4 to 6 eV, HSE06 missed 14 measured band gaps by 0.4 eV on average, nearly always too narrow, and 28 edges of absorption by as much, either way."}, "notes": ["Coordinates of k are in the reciprocal axes of the conventional cell."], "structure": {"cell": {"a": 7.853, "b": 7.974, "c": 12.518, "beta": 93.63}, "sites": [["Ag", "4e", 0.0444, 0.2291, 0.0348], ["C", "4e", 0.0774, 0.1684, 0.2927], ["C", "4e", 0.1782, 0.6595, 0.2723], ["C", "4e", 0.3252, 0.6499, 0.0994], ["C", "4e", 0.3699, 0.5366, 0.5922], ["C", "4e", 0.4141, 0.0211, 0.6165], ["C", "4e", 0.4478, 0.7053, 0.6181], ["O", "4e", 0.2452, 0.5182, 0.5283], ["O", "4e", 0.3104, 0.1434, 0.6275], ["O", "4e", 0.4297, 0.531, 0.883], ["O", "4e", 0.4498, 0.0854, 0.1427], ["N", "4e", 0.016, 0.6677, 0.1231], ["N", "4e", 0.018, 0.6636, 0.301], ["N", "4e", 0.1796, 0.6629, 0.166], ["H", "4e", 0.2151, 0.1689, 0.3002], ["H", "4e", 0.2918, 0.6523, 0.3253], ["H", "4e", 0.2711, 0.6507, 0.0167], ["H", "4e", 0.3883, 0.2081, 0.1308], ["H", "4e", 0.446, 0.2237, 0.9333], ["H", "4e", 0.5025, 0.7038, 0.7003]], "relaxed_in": "r²SCAN+rVV10", "starting_structure": "a measured one from the Crystallography Open Database"}, "values": {"band_gap_eV": 4.88, "gap_type": "direct", "valence_top_at": "zone-boundary point k = (0.5, 0, 0)", "conduction_bottom_at": "zone-boundary point k = (0.5, 0, 0)", "least_direct_gap_eV": 4.88, "band_gap_with_spin_orbit_eV": 4.85}, "ground_state": {"method": "r²SCAN+rVV10", "program": "dft", "energy_above_hull_meV_per_atom": 221, "band_gap_eV": 3.56, "magnetic_order": "none"}, "notes_on_the_results": {"notes": ["The valence bands are as high at Γ, to within 0.01 eV.", "The gap with spin–orbit coupling is HSE06's, less the 0.03 eV that the coupling takes from the gap in r²SCAN on this structure."]}, "run_times": {"this_property": ["HSE06 single point with band energies (80 atoms, 8 k-points, bands at 5 k-points): 58 s on 32 vCPUs (Intel Xeon).", "r²SCAN single point, 2 runs (80 atoms): 11 s (12 k-points) and 30 s (60 k-points) on 16 vCPUs (Intel Xeon).", "r²SCAN single point with band energies, 3 runs (80 atoms, 12 k-points): from 21 s (bands at 8 k-points) to 37 s (bands at 43 k-points) on 16 vCPUs (Intel Xeon), summing to 89 s.", "r²SCAN+SOC single point with band energies (80 atoms, 12 k-points, with a search for the band edges over many further k-points): 33 s on 16 vCPUs (AMD EPYC).", "Together these used 74 vCPU-minutes.", "Of these, the runs added for a study of the band edges with spin–orbit coupling (methods run: r²SCAN, r²SCAN+SOC) used 43 vCPU-minutes.", "A calculation may also rest on runs that weren't added for it."]}}